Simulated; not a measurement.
{"formula": "Cd3SeS2", "space_group": "Fdd2", "property": "self-trapping of a carrier as a small polaron", "of": {"carrier": "electron"}, "method": {"name": "r²SCAN+rVV10 supercell at one k-point, searched from several distortions in PBEsol, with the carrier's self-interaction avoided by taking its energy from an orbital of the distorted, neutral cell and its forces from a run with a twentieth of it", "program": "VASP 6.6.1, with our DFT code for the permittivities", "known_error": "In 34 cases in oxides and halides, of which only three were free holes, it agreed with measurement on whether a carrier traps itself."}, "notes": ["A starting distortion around a single atom was calculated for Cd, and for no other element.", "Only a few of the crystal's bonds and sites were distorted, so a trap elsewhere isn't ruled out.", "The remaining notes are on the crystal's structure and ground state.", "The gap in r²SCAN+rVV10 is typically 20 to 30% too narrow, by our tests."], "structure": {"cell": {"a": 8.391, "b": 25.18, "c": 11.857}, "sites": [["Cd", "16b", 0.0003, 0.2462, 0], ["Cd", "16b", 0.007, 0.0815, 0.5045], ["Cd", "16b", 0.0073, 0.4174, 0.5066], ["Se", "16b", 0.0007, 0.3317, 0.1283], ["S", "8a", 0, 0, 0.1292], ["S", "8a", 0, 0, 0.6293], ["S", "16b", 0.0004, 0.1656, 0.1284]], "relaxed_in": "r²SCAN+rVV10", "starting_structure": "a calculated one from the Alexandria database"}, "values": {"trapping_energy_eV": 0.0}, "ground_state": {"method": "r²SCAN+rVV10", "program": "our DFT code", "energy_above_hull_meV_per_atom": 5, "magnetic_order": "none"}, "notes_on_the_results": {"notes": ["The supercell has 72 atoms, and its images lie 11.9 Å apart. In that cell, at one mean-value k-point, away from Γ, VASP relaxed four starting distortions with PBEsol, in which none bound the electron, and then the likeliest of them with r²SCAN+rVV10. In r²SCAN+rVV10, at that k-point, the undistorted cell's lowest empty orbital is 44% on Cd, 37% on S and 19% on Se, counting only what lies within spheres about the atoms, which would miss much of it if it is s-like.", "No self-trapped electron was found. From the likeliest starting structure it spread too far to count as localised in both functionals, even when the forces that it exerts on the atoms were artificially increased. So the trapping energy is given as 0. A large polaron, wider than the cell, isn't ruled out."]}, "run_times": {"this_property": ["Our DFT code, r²SCAN single point (24 atoms, 25 k-points): 76 s on 4 vCPUs (AMD EPYC).", "Our DFT code, r²SCAN single point (24 atoms, 75 k-points): 25 s on 16 vCPUs (AMD EPYC).", "Our DFT code, r²SCAN single point with band energies (24 atoms, 25 k-points, bands at 33 k-points): 31 s on 16 vCPUs (AMD EPYC).", "Our DFT code, r²SCAN single point with band energies (24 atoms, 25 k-points, bands at 4 k-points): 43 s on 4 vCPUs (AMD EPYC).", "Our DFT code, r²SCAN DFPT Γ-point phonons, permittivity and Born charges with their ground state (24 atoms, 48 k-points, 160-point k-mesh for the density and further k-points of its own for the field's response): 8.0 min on 16 vCPUs (AMD EPYC)."]}}